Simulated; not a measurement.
{"formula": "Ca2HfRh5Si2", "space_group": "P4/mbm", "property": "orbital make-up of the electronic states", "method": {"name": "r²SCAN, with Löwdin's projections of the states", "program": "our DFT code", "known_error": "In our tests on 61 crystals, our DFT code and VASP agreed within 0.05 eV on a centre and 1 point on a share nine times in ten, but another choice of orbitals often changes a share by 10 to 60% of itself, and typically moves a centre by 0.1 eV, or by 0.3 for an early metal's d and 0.7 for a metal's p."}, "notes": ["Our DFT code projects the states on free atoms' orbitals, made orthogonal by Löwdin's method, and our own script averages over energy, so counts and shares are approximate.", "A shell's centre is the mean energy of the middle 80% of its filled states, over all its element's atoms, and its marks are the means around their 10% and 90% points. Its count includes its share of the bonds, so a formally empty shell has one too.", "Energies are from the Fermi level, and states are counted down to −12 eV, or −17 for Hf 5d and Si 3p. A shell may have gaps between its marks, so its centre is a mean and needn't be a level. Weight in a distant band can pull a mark far out, and the centre too.", "Densities of states are of both spins, and are converged to about 5%, except beside narrow peaks and in dips. Those at the Fermi level are averaged over about 0.1 eV, so beside a steep edge they take in its tail.", "The rest of the states lies in shells that aren't named, such as most elements' outer s, or in no orbital, as between the atoms. Most metals' empty p shells aren't projected on, so their neighbours' counts and shares take in part of that weight.", "The empty d shell of Ca is projected on for the shares, and not for the counts.", "The d shell of Ca is wide enough to take in part of the neighbours' states, so its weight at the Fermi level can be too high.", "These states are calculated without spin–orbit coupling, which would split Hf 5d."], "values": {"filled_shells": {"Hf 5d": {"electrons_per_atom": 2.8, "centre_eV": -2.66, "lower_mark_eV": -4.5, "upper_mark_eV": -0.7}, "Rh 4d": {"electrons_per_atom": 8.5, "centre_eV": -2.87, "lower_mark_eV": -4.9, "upper_mark_eV": -1.4}, "Si 3p": {"electrons_per_atom": 2.8, "centre_eV": -4.3, "lower_mark_eV": -6.0, "upper_mark_eV": -1.1}}, "states_at_the_fermi_level_per_eV_per_atom": 0.27, "mean_states_per_eV_per_atom_in_ranges_from_the_fermi_level": {"−1.5 to 0 eV": 0.46, "−0.3 to 0 eV": 0.31, "0 to 0.3 eV": 0.27, "0 to 1.5 eV": 0.47}, "shares_at_the_fermi_level_percent": {"Rh 4d": 48, "Hf 5d": 15, "Si 3p": 12, "Ca 3d": 9, "the rest": 17}, "states_at_the_fermi_level_per_eV_per_atom_of_its_element": {"Ca 3d": 0.12, "Hf 5d": 0.4, "Rh 4d": 0.26, "Si 3p": 0.16}}, "structure": {"cell": {"a": 9.996, "c": 3.318}, "sites": [["Ca", "4g", 0.174, 0.674, 0], ["Hf", "2a", 0, 0, 0], ["Rh", "2c", 0, 0.5, 0.5], ["Rh", "8j", 0.069, 0.2146, 0.5], ["Si", "4g", 0.3765, 0.8765, 0]], "relaxed_in": "r²SCAN", "starting_structure": "a calculated one from the Alexandria database"}, "ground_state": {"method": "r²SCAN", "program": "our DFT code", "energy_above_hull_meV_per_atom": 30, "magnetic_order": "none"}, "notes_on_the_results": {"notes": ["Within 1.5 eV of the Fermi level the density of states, per eV and atom and averaged over about 0.1 eV, is highest (1.05) at the lower end of that range. Within 1.5 eV of the Fermi level it is lowest (0.26) at +0.10 eV."]}, "run_times": {"this_property": ["Our DFT code, r²SCAN single point with density of states, 2 runs (20 atoms, 176 k-points, 980-point k-mesh for the density of states): 38 to 72 s each on 16 vCPUs.", "Of these, the runs added for the analysis of the shells (methods run: r²SCAN) used 10 vCPU-minutes.", "Of these, the runs added for the analysis of the Fermi level (methods run: r²SCAN) used 19 vCPU-minutes.", "A calculation may also rest on runs that weren't added for it."]}}